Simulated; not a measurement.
{"material": "ScB₁₂ on SiGe(110)", "family": "metallic compounds on silicon and germanium", "design": {"semiconductor": "SiGe", "face": "(110)", "contact": "ScB12"}, "name": "ScB₁₂ on SiGe(110)", "semiconductor": "SiGe", "semiconductor_face": "(110)", "contact": "ScB12", "contact_structure": "relaxed from COD 1511397", "contact_space_group": "Fm-3m", "spin": "none, so any magnetic order is left out", "terminating_element": null, "segregated_element": null, "method": "Periodic cells of alternating semiconductor and contact, each with two interfaces and its own orientation of the contact, which takes the strain. The learned potential PET-MAD chose each cell's endings and arrangement. Our DFT code then relaxed all but the semiconductor's middle in r²SCAN (PAW, 480 eV). A barrier joins r²SCAN's Fermi level to the bulk's HSE06 band edges through the electrostatic potential in that middle, with spin–orbit coupling in the valence edge. It and the interface energy are means of the cell's two interfaces. The interface energy is against the bulk semiconductor and the strained contact, whose strain energy is the learned potential's, at the chemical potentials given, which are in the middle of any range that is left free, and against the pure element for any added atoms. That with no reservoir has each cell at the potentials that favour it least, of those that the two crystals allow. A relaxation has settled once its forces are under 0.12 eV/Å and the next step promises under 0.03 eV, or once they are under 0.35 eV/Å and two steps have gained under 0.03 eV.", "check_against_measurements": {"summary": "This method failed its comparison with measurements on such contacts. Against published barriers of 12 compound contacts on Si and Ge, half of them sputtered nitrides and most with one reading, it was 0.30 eV off (root mean square). The difference between two contacts was 0.36 eV off, which is worse than the 0.26 eV of predicting none, and had the right sign in only 7 of 18 pairs that differ by 0.2 eV or more. Three of the nitrides, including the worst miss, had an amorphous layer at the interface, which the calculation lacks, but it fails without them too. SiGe and interface energies are unchecked. So these values are this method's, and aren't known to be a real contact's.", "properties": {}}, "notes": ["every interface is clean and at 0 K; the search lets the outer 3 to 4 Å of each crystal mix, which for a reactive metal can take up most or all of the contact, as that may be only 11 Å thick", "the search is short and can miss the lowest arrangement, and the barriers have no image lowering or band bending", "the k-mesh is shifted to leave out the zone's centre, so states at a band's very edge aren't sampled; a negative barrier means that the Fermi level lies in the band, and its size is rough", "VASP supplied the band edges' small steps from the k-mesh to the true extrema, and the spin–orbit shift", "SiGe is an ordered crystal, which stands for the alloy with equal parts"], "electron_barrier_eV": 0.56, "hole_barrier_eV": 0.47, "hse06_band_gap_eV": 1.03, "interface_energy_J_per_m2": 1.58, "interface_energy_with_no_reservoir_J_per_m2": 1.81, "values_are": "means over the cells", "cells_without_a_result": 0, "barrier_standard_error_eV": 0.18, "barrier_standard_error_is": "from these cells' scatter", "chemical_potentials_against_the_elements_eV": {"Si": 0.01, "Ge": 0.01, "Sc": -1.57, "B": -0.12}, "cells": [{"contact_face": "(100)", "contact_strains_percent": [6.0, -0.1], "area_angstrom2": 87.0, "formula": "B142Ge52Sc14Si52", "electron_barrier_eV": 0.38, "hole_barrier_eV": 0.65, "interface_energy_J_per_m2": 1.41, "k_mesh": [6, 2, 1], "largest_force_eV_per_angstrom": 0.098, "relaxation_settled": true, "thickest_mixed_layer_angstrom": 0.0, "contact_atoms": 156, "contact_atoms_over_3.6_angstrom_from_the_semiconductors": 102, "structure_from_the_learned_potential": {"lattice_angstrom": [[0.0, 5.545, 0.0], [-15.682, 0.0, 0.0], [6.32, 2.752, 40.307]], "species": ["B", "B", "B", "B", "B", "B", "B", "B", "B", "B", "B", "B", "Sc", "Sc", "Sc", "B", "B", "B", "B", "B", "B", "B", "B", "B", "B", "B", "B", "B", "B", "B", "B", "B", "B", "B", "B", "B", "B", "B", "Sc", "Si", "Ge", "Ge", "Si", "Si", "Ge", "Ge", "Si", "Si", "Ge", "Ge", "Si", "Ge", "Ge", "Si", "Si", "Si", "Si", "Ge", "Si", "Si", "Ge", "Ge", "Ge", "Si", "Si", "Si", "Si", "Ge", "Ge", "Ge", "Ge", "Si", "Si", "Si", "Si", "Ge", "Ge", "Ge", "Ge", "Si", "Si", "Si", "Si", "Ge", "Ge", "Ge", "Ge", "Si", "Si", "Si", "Si", "Ge", "Ge", "Ge", "Ge", "Si", "Si", "Si", "Si", "Ge", "Ge", "Ge", "Ge", "Si", "Si", "Si", "Si", "Ge", "Ge", "Ge", "Ge", "Si", "Si", "Si", "Si", "Ge", "Ge", "Ge", "Ge", "Ge", "Ge", "Ge", "Si", "Ge", "Si", "Si", "Si", "Si", "Si", "Ge", "Ge", "Ge", "Si", "Ge", "Si", "Si", "Ge", "Ge", "Si", "Si", "Ge", "Ge", "Si", "Sc", "B", "B", "B", "B", "B", "B", "B", "B", "B", "B", "B", "B", "B", "B", "B", "B", "B", "B", "B", "B", "B", "B", "B", "Sc", "Sc", "Sc", "B", "B", "B", "B", "B", "B", "B", "B", "B", "B", "B", "B", "B", "B", "B", "B", "B", "B", "B", "B", "B", "B", "B", "B", "Sc", "Sc", "Sc", "B", "B", "B", "B", "B", "B", "B", "B", "B", "B", "B", "B", "B", "B", "B", "B", "B", "B", "B", "B", "B", "B", "B", "B", "B", "B", "B", "B", "B", "B", "B", "B", "B", "B", "B", "B", "Sc", "Sc", "Sc", "B", "B", "B", "B", "B", "B", "B", "B", "B", "B", "B", "B", "B", "B", "B", "B", "B", "B", "B", "B", "B", "B", "B", "B"], "cartesian_positions_angstrom": [[-14.473, 1.733, -16.169], [-12.771, 1.679, -16.142], [-9.247, 1.869, -15.928], [-2.305, 1.938, -15.948], [-4.016, 5.546, -15.994], [-7.537, 5.524, -16.023], [-4.097, 1.822, -15.86], [-7.408, 1.799, -15.745], [-14.501, 5.41, -15.828], [-9.337, 5.531, -15.786], [-2.201, 5.57, -15.742], [-12.648, 5.354, -15.726], [-5.744, 3.665, -14.947], [-10.866, 3.62, -14.854], [-0.629, 3.766, -14.811], [-13.606, 2.46, -14.821], [-13.644, 4.224, -14.734], [-8.361, 2.804, -14.646], [-8.258, 4.605, -14.672], [-1.298, 1.28, -14.67], [-3.244, 2.834, -14.645], [-10.303, 1.19, -14.628], [-3.277, 4.645, -14.643], [-4.912, 0.536, -14.621], [-15.1, 1.225, -14.661], [-6.652, 0.478, -14.615], [-12.1, 1.197, -14.624], [-9.442, 5.542, -13.899], [-2.084, 5.58, -13.823], [-14.503, 5.298, -13.733], [-12.712, 5.295, -13.72], [-7.306, 1.82, -13.67], [-4.298, 1.846, -13.602], [-13.618, 1.297, -13.436], [-9.052, 1.646, -13.323], [-2.57, 1.683, -13.299], [-3.713, 0.214, -13.255], [-7.868, 0.189, -13.256], [-0.354, 1.092, -12.417], [-5.835, 2.619, -12.202], [-11.765, 4.196, -12.029], [-15.548, 3.98, -11.912], [-9.636, 2.841, -11.811], [-13.573, 2.526, -11.79], [-4.056, 4.416, -11.683], [-7.729, 4.377, -11.683], [-2.171, 2.867, -11.663], [-11.688, 5.484, -9.94], [-5.886, 1.522, -9.926], [-9.802, 1.453, -9.841], [-15.686, 5.42, -9.865], [-1.979, 1.352, -9.767], [-13.688, 1.258, -9.789], [-7.807, 0.114, -9.724], [-4.004, 5.619, -9.679], [-5.896, 2.83, -7.902], [-13.691, 2.725, -7.871], [-11.74, 4.145, -7.914], [-9.79, 2.777, -7.845], [-1.957, 2.756, -7.823], [-15.666, 4.098, -7.849], [-7.845, 4.211, -7.816], [-3.924, 4.168, -7.792], [-11.758, -0.019, -5.917], [-7.841, 0.021, -5.857], [-3.93, 0.015, -5.856], [0.014, -0.007, -5.899], [-13.706, 1.381, -5.882], [-9.806, 1.39, -5.884], [-5.885, 1.414, -5.923], [-1.952, 1.372, -5.868], [-9.802, 2.772, -3.921], [-5.881, 2.772, -3.921], [-1.96, 2.772, -3.921], [-13.722, 2.772, -3.921], [-11.762, 4.158, -3.921], [-7.841, 4.158, -3.921], [-3.921, 4.158, -3.921], [0.0, 4.158, -3.921], [-7.841, 0.0, -1.96], [-3.921, 0.0, -1.96], [0.0, 0.0, -1.96], [-11.762, 0.0, -1.96], [-9.802, 1.386, -1.96], [-5.881, 1.386, -1.96], [-1.96, 1.386, -1.96], [-13.722, 1.386, -1.96], [-5.881, 2.772, 0.0], [-1.96, 2.772, 0.0], [-13.722, 2.772, 0.0], [-9.802, 2.772, 0.0], [-7.841, 4.158, 0.0], [-3.921, 4.158, 0.0], [0.0, 4.158, 0.0], [-11.762, 4.158, 0.0], [-3.921, 0.0, 1.96], [0.0, 0.0, 1.96], [-11.762, 0.0, 1.96], [-7.841, 0.0, 1.96], [-5.881, 1.386, 1.96], [-1.96, 1.386, 1.96], [-13.722, 1.386, 1.96], [-9.802, 1.386, 1.96], [-1.96, 2.772, 3.921], [-13.722, 2.772, 3.921], [-9.802, 2.772, 3.921], [-5.881, 2.772, 3.921], [-3.921, 4.158, 3.921], [0.0, 4.158, 3.921], [-11.762, 4.158, 3.921], [-7.841, 4.158, 3.921], [-0.002, 0.019, 5.858], [-11.767, -0.02, 5.916], [-7.856, -0.009, 5.899], [-3.912, 0.013, 5.856], [-1.954, 1.413, 5.923], [-13.716, 1.39, 5.885], [-9.815, 1.379, 5.882], [-5.887, 1.371, 5.867], [-3.916, 4.162, 7.79], [-15.677, 4.208, 7.818], [-7.855, 4.091, 7.845], [-5.884, 2.75, 7.825], [-11.782, 4.14, 7.911], [-13.734, 2.775, 7.85], [-9.833, 2.72, 7.871], [-1.947, 2.825, 7.904], [-3.835, 5.608, 9.677], [-0.031, 0.109, 9.728], [-5.858, 1.339, 9.767], [-9.83, 1.247, 9.784], [-13.715, 1.448, 9.845], [-7.836, 5.41, 9.861], [-1.954, 1.511, 9.924], [-11.832, 5.476, 9.935], [-5.668, 2.857, 11.657], [-0.11, 4.371, 11.685], [-3.772, 4.399, 11.678], [-9.948, 2.51, 11.786], [-13.881, 2.842, 11.817], [-7.97, 3.962, 11.905], [-11.748, 4.185, 12.02], [-2.012, 2.61, 12.196], [-7.484, 1.076, 12.414], [-15.656, 0.194, 13.254], [-4.12, 0.194, 13.251], [-5.265, 1.66, 13.29], [-14.47, 1.651, 13.331], [-9.904, 1.278, 13.431], [-3.541, 1.827, 13.593], [-0.537, 1.819, 13.664], [-10.805, 5.277, 13.712], [-9.012, 5.279, 13.73], [-5.753, 5.558, 13.818], [-14.086, 5.537, 13.894], [-11.411, 1.185, 14.623], [-1.178, 0.463, 14.621], [-2.915, 0.534, 14.614], [-8.416, 1.203, 14.653], [-4.574, 4.611, 14.635], [-13.2, 1.17, 14.615], [-4.603, 2.806, 14.642], [-15.287, 4.616, 14.679], [-6.532, 1.267, 14.661], [-15.189, 2.814, 14.643], [-9.877, 4.202, 14.727], [-9.92, 2.438, 14.819], [-7.202, 3.735, 14.811], [-12.69, 3.632, 14.813], [-2.105, 3.641, 14.948], [-5.625, 5.556, 15.744], [-10.877, 5.325, 15.714], [-14.19, 5.538, 15.795], [-9.015, 5.389, 15.815], [-3.75, 1.79, 15.865], [-0.423, 1.787, 15.755], [-3.804, 5.504, 15.967], [-0.305, 5.518, 16.044], [-14.25, 1.887, 15.888], [-5.538, 1.919, 15.95], [-9.034, 1.72, 16.157], [-10.732, 1.644, 16.153], [-2.948, 4.6, 17.109], [-13.441, 4.557, 17.036], [-8.14, 4.535, 17.025], [-1.124, 4.607, 17.26], [-11.716, 4.455, 16.972], [-6.424, 4.601, 16.98], [-2.976, 2.741, 17.134], [-13.403, 2.719, 17.114], [-8.181, 2.675, 17.276], [-1.217, 2.713, 17.028], [-11.586, 2.603, 17.294], [-6.332, 2.758, 17.218], [-15.037, 0.842, 18.23], [-9.896, 0.731, 18.377], [-4.679, 0.884, 18.292], [-3.831, 3.814, 18.376], [-14.312, 3.633, 18.322], [-9.054, 3.845, 18.34], [-0.305, 3.439, 18.342], [-10.763, 3.836, 18.317], [-5.531, 3.914, 18.35], [-2.007, 1.814, 18.35], [-12.597, 1.661, 18.334], [-7.215, 1.688, 18.353], [-2.151, 5.549, 18.366], [-12.522, 5.416, 18.312], [-7.218, 5.441, 18.352], [-1.326, 2.897, 19.718], [-11.582, 2.638, 19.374], [-6.33, 2.699, 19.466], [-3.033, 2.678, 19.492], [-13.437, 2.667, 19.536], [-8.19, 2.696, 19.44], [-1.037, 4.689, 19.373], [-11.687, 4.519, 19.643], [-6.438, 4.527, 19.707], [-2.781, 4.451, 19.714], [-13.412, 4.503, 19.611], [-8.162, 4.564, 19.668], [-0.456, 1.923, 20.876], [-10.734, 1.728, 20.571], [-5.522, 1.745, 20.651], [-14.356, 1.754, 20.674], [-9.017, 1.8, 20.662], [-3.804, 1.697, 20.673], [-0.201, 5.679, 20.566], [-10.866, 5.466, 20.828], [-5.569, 5.427, 20.879], [-14.176, 5.48, 20.796], [-9.001, 5.454, 20.888], [-3.699, 5.378, 20.858], [-12.589, 3.702, 22.005], [-7.276, 3.484, 21.925], [-2.153, 3.548, 22.086], [-1.196, 0.702, 21.956], [-11.644, 1.148, 21.951], [-6.418, 1.042, 21.982], [-13.335, 0.975, 21.946], [-8.123, 1.051, 21.966], [-2.869, 0.916, 21.98], [-15.245, 4.625, 21.948], [-10.014, 4.45, 21.953], [-4.645, 4.393, 21.973], [-15.133, 2.832, 21.95], [-10.038, 2.662, 21.95], [-4.7, 2.613, 21.99], [-14.232, 5.525, 23.178], [-9.008, 5.428, 23.006], [-3.747, 5.439, 23.12], [-0.305, 5.509, 23.29], [-10.863, 5.526, 23.095], [-5.58, 5.386, 23.05], [-14.237, 1.864, 23.154], [-9.047, 1.763, 23.261], [-3.766, 1.761, 23.277], [-0.38, 1.829, 23.088], [-10.761, 1.811, 23.333], [-5.493, 1.68, 23.332]]}, "structure_relaxed_in_r2scan": {"lattice_angstrom": [[0.0, 5.545, 0.0], [-15.682, 0.0, 0.0], [6.373, 2.767, 40.086]], "species": ["B", "B", "B", "B", "B", "B", "B", "B", "B", "B", "B", "B", "Sc", "Sc", "Sc", "B", "B", "B", "B", "B", "B", "B", "B", "B", "B", "B", "B", "B", "B", "B", "B", "B", "B", "B", "B", "B", "B", "B", "Sc", "Si", "Ge", "Ge", "Si", "Si", "Ge", "Ge", "Si", "Si", "Ge", "Ge", "Si", "Ge", "Ge", "Si", "Si", "Si", "Si", "Ge", "Si", "Si", "Ge", "Ge", "Ge", "Si", "Si", "Si", "Si", "Ge", "Ge", "Ge", "Ge", "Si", "Si", "Si", "Si", "Ge", "Ge", "Ge", "Ge", "Si", "Si", "Si", "Si", "Ge", "Ge", "Ge", "Ge", "Si", "Si", "Si", "Si", "Ge", "Ge", "Ge", "Ge", "Si", "Si", "Si", "Si", "Ge", "Ge", "Ge", "Ge", "Si", "Si", "Si", "Si", "Ge", "Ge", "Ge", "Ge", "Si", "Si", "Si", "Si", "Ge", "Ge", "Ge", "Ge", "Ge", "Ge", "Ge", "Si", "Ge", "Si", "Si", "Si", "Si", "Si", "Ge", "Ge", "Ge", "Si", "Ge", "Si", "Si", "Ge", "Ge", "Si", "Si", "Ge", "Ge", "Si", "Sc", "B", "B", "B", "B", "B", "B", "B", "B", "B", "B", "B", "B", "B", "B", "B", "B", "B", "B", "B", "B", "B", "B", "B", "Sc", "Sc", "Sc", "B", "B", "B", "B", "B", "B", "B", "B", "B", "B", "B", "B", "B", "B", "B", "B", "B", "B", "B", "B", "B", "B", "B", "B", "Sc", "Sc", "Sc", "B", "B", "B", "B", "B", "B", "B", "B", "B", "B", "B", "B", "B", "B", "B", "B", "B", "B", "B", "B", "B", "B", "B", "B", "B", "B", "B", "B", "B", "B", "B", "B", "B", "B", "B", "B", "Sc", "Sc", "Sc", "B", "B", "B", "B", "B", "B", "B", "B", "B", "B", "B", "B", "B", "B", "B", "B", "B", "B", "B", "B", "B", "B", "B", "B"], "cartesian_positions_angstrom": [[-14.507, 1.583, -16.114], [-12.806, 1.544, -16.105], [-9.3, 1.878, -15.737], [-2.323, 1.932, -15.799], [-4.022, 5.556, -15.995], [-7.615, 5.556, -15.997], [-4.168, 1.816, -15.735], [-7.46, 1.8, -15.71], [-14.564, 5.255, -15.69], [-9.378, 5.516, -15.668], [-2.241, 5.523, -15.661], [-12.676, 5.238, -15.633], [-5.754, 3.612, -14.802], [-10.729, 3.666, -14.631], [-0.868, 3.66, -14.678], [-13.635, 2.331, -14.777], [-13.65, 4.098, -14.7], [-8.266, 2.83, -14.56], [-8.22, 4.654, -14.603], [-1.285, 1.165, -14.617], [-3.337, 2.871, -14.584], [-10.366, 1.089, -14.546], [-3.372, 4.657, -14.617], [-4.976, 0.505, -14.617], [-15.127, 1.088, -14.602], [-6.702, 0.454, -14.581], [-12.143, 1.105, -14.574], [-9.476, 5.484, -13.737], [-2.154, 5.529, -13.741], [-14.522, 5.188, -13.679], [-12.743, 5.193, -13.659], [-7.322, 1.818, -13.56], [-4.374, 1.841, -13.641], [-13.631, 1.201, -13.391], [-9.108, 1.684, -13.334], [-2.572, 1.737, -13.365], [-3.813, 0.222, -13.226], [-7.851, 0.196, -13.176], [-0.441, 1.056, -12.378], [-5.892, 2.62, -12.103], [-11.788, 4.159, -11.962], [-15.488, 3.954, -11.896], [-9.656, 2.904, -11.793], [-13.574, 2.462, -11.751], [-4.15, 4.403, -11.664], [-7.697, 4.354, -11.619], [-2.158, 2.998, -11.754], [-11.716, 5.473, -9.891], [-5.899, 1.517, -9.877], [-9.817, 1.445, -9.85], [-15.681, 5.415, -9.822], [-1.981, 1.4, -9.83], [-13.704, 1.254, -9.735], [-7.817, 0.1, -9.682], [-3.999, 5.626, -9.68], [-5.895, 2.846, -7.878], [-13.702, 2.731, -7.842], [-11.743, 4.135, -7.885], [-9.799, 2.759, -7.844], [-1.967, 2.75, -7.836], [-15.685, 4.087, -7.824], [-7.864, 4.202, -7.79], [-3.916, 4.18, -7.793], [-11.76, -0.017, -5.906], [-7.846, 0.018, -5.848], [-3.926, 0.011, -5.854], [0.006, -0.002, -5.892], [-13.712, 1.376, -5.87], [-9.808, 1.387, -5.878], [-5.885, 1.41, -5.918], [-1.962, 1.374, -5.872], [-9.802, 2.772, -3.921], [-5.881, 2.772, -3.921], [-1.96, 2.772, -3.921], [-13.722, 2.772, -3.921], [-11.762, 4.158, -3.921], [-7.841, 4.158, -3.921], [-3.921, 4.158, -3.921], [0.0, 4.158, -3.921], [-7.841, 0.0, -1.96], [-3.921, 0.0, -1.96], [0.0, 0.0, -1.96], [-11.762, 0.0, -1.96], [-9.802, 1.386, -1.96], [-5.881, 1.386, -1.96], [-1.96, 1.386, -1.96], [-13.722, 1.386, -1.96], [-5.881, 2.772, 0.0], [-1.96, 2.772, 0.0], [-13.722, 2.772, 0.0], [-9.802, 2.772, 0.0], [-7.841, 4.158, 0.0], [-3.921, 4.158, 0.0], [0.0, 4.158, 0.0], [-11.762, 4.158, 0.0], [-3.921, 0.0, 1.96], [0.0, 0.0, 1.96], [-11.762, 0.0, 1.96], [-7.841, 0.0, 1.96], [-5.881, 1.386, 1.96], [-1.96, 1.386, 1.96], [-13.722, 1.386, 1.96], [-9.802, 1.386, 1.96], [-1.96, 2.772, 3.921], [-13.722, 2.772, 3.921], [-9.802, 2.772, 3.921], [-5.881, 2.772, 3.921], [-3.921, 4.158, 3.921], [0.0, 4.158, 3.921], [-11.762, 4.158, 3.921], [-7.841, 4.158, 3.921], [0.005, 0.018, 5.848], [-11.765, -0.017, 5.906], [-7.848, -0.001, 5.892], [-3.915, 0.011, 5.853], [-1.955, 1.41, 5.919], [-13.716, 1.39, 5.883], [-9.813, 1.376, 5.87], [-5.879, 1.373, 5.87], [-3.926, 4.178, 7.79], [-15.66, 4.204, 7.793], [-7.839, 4.085, 7.823], [-5.876, 2.747, 7.832], [-11.781, 4.135, 7.886], [-13.726, 2.761, 7.852], [-9.821, 2.73, 7.843], [-1.948, 2.846, 7.878], [-3.841, 5.619, 9.68], [-0.027, 0.105, 9.684], [-5.86, 1.39, 9.82], [-9.817, 1.25, 9.734], [-13.71, 1.449, 9.864], [-7.841, 5.406, 9.823], [-1.947, 1.517, 9.876], [-11.809, 5.477, 9.891], [-5.679, 2.971, 11.741], [-0.151, 4.364, 11.623], [-3.693, 4.39, 11.662], [-9.949, 2.458, 11.751], [-13.87, 2.924, 11.807], [-8.027, 3.944, 11.904], [-11.728, 4.155, 11.954], [-1.956, 2.614, 12.102], [-7.414, 1.051, 12.375], [-15.68, 0.209, 13.18], [-4.031, 0.194, 13.232], [-5.27, 1.7, 13.343], [-14.414, 1.706, 13.359], [-9.899, 1.196, 13.393], [-3.479, 1.824, 13.642], [-0.524, 1.832, 13.552], [-10.782, 5.189, 13.658], [-9.006, 5.181, 13.685], [-5.7, 5.512, 13.732], [-14.058, 5.496, 13.732], [-11.378, 1.101, 14.579], [-1.127, 0.453, 14.584], [-2.842, 0.52, 14.61], [-8.398, 1.081, 14.599], [-4.521, 4.609, 14.605], [-13.15, 1.085, 14.542], [-4.538, 2.837, 14.581], [-15.326, 4.677, 14.611], [-6.555, 1.156, 14.615], [-15.288, 2.85, 14.567], [-9.884, 4.09, 14.703], [-9.903, 2.323, 14.781], [-6.978, 3.634, 14.687], [-12.799, 3.702, 14.614], [-2.134, 3.619, 14.804], [-5.594, 5.51, 15.669], [-10.849, 5.23, 15.641], [-14.15, 5.54, 15.67], [-8.961, 5.246, 15.686], [-3.681, 1.789, 15.72], [-0.376, 1.803, 15.731], [-3.797, 5.5, 15.952], [-0.228, 5.572, 16.012], [-14.205, 1.912, 15.704], [-5.525, 1.907, 15.813], [-9.012, 1.583, 16.107], [-10.714, 1.525, 16.118], [-2.981, 4.619, 17.153], [-13.425, 4.566, 16.904], [-8.071, 4.426, 16.918], [-1.044, 4.642, 17.222], [-11.704, 4.426, 16.913], [-6.364, 4.533, 16.912], [-2.912, 2.738, 16.968], [-13.34, 2.795, 16.898], [-8.169, 2.543, 17.244], [-1.177, 2.748, 16.951], [-11.552, 2.518, 17.261], [-6.345, 2.714, 17.047], [-15.237, 0.958, 18.244], [-9.825, 0.658, 18.344], [-4.507, 1.008, 18.24], [-3.857, 3.559, 18.239], [-14.233, 3.527, 18.227], [-9.014, 3.76, 18.234], [-0.215, 3.469, 18.243], [-10.704, 3.746, 18.184], [-5.509, 3.728, 18.264], [-2.022, 1.842, 18.245], [-12.76, 1.766, 18.234], [-7.107, 1.64, 18.268], [-2.044, 5.627, 18.244], [-12.667, 5.481, 18.181], [-7.154, 5.368, 18.267], [-1.184, 2.757, 19.54], [-11.544, 2.598, 19.204], [-6.316, 2.632, 19.465], [-2.918, 2.748, 19.499], [-13.319, 2.779, 19.585], [-8.167, 2.611, 19.315], [-1.075, 4.631, 19.281], [-11.674, 4.532, 19.418], [-6.4, 4.445, 19.629], [-2.967, 4.616, 19.347], [-13.425, 4.564, 19.464], [-8.132, 4.499, 19.557], [-0.375, 1.85, 20.753], [-10.742, 1.675, 20.447], [-5.473, 1.733, 20.639], [-14.15, 1.902, 20.813], [-9.009, 1.743, 20.553], [-3.726, 1.764, 20.628], [-0.28, 5.551, 20.506], [-10.824, 5.418, 20.592], [-5.592, 5.363, 20.864], [-14.235, 5.543, 20.6], [-8.98, 5.376, 20.794], [-3.798, 5.496, 20.552], [-12.649, 3.874, 21.853], [-7.26, 3.402, 21.756], [-1.986, 3.706, 21.833], [-1.222, 0.689, 21.833], [-11.621, 0.948, 21.822], [-6.432, 0.966, 21.899], [-13.282, 0.788, 21.85], [-8.122, 0.982, 21.858], [-2.878, 0.786, 21.863], [-15.193, 4.649, 21.84], [-10.08, 4.428, 21.821], [-4.447, 4.476, 21.86], [-15.162, 2.88, 21.836], [-10.037, 2.606, 21.822], [-4.537, 2.663, 21.907], [-14.245, 5.529, 23.105], [-8.977, 5.308, 22.827], [-3.77, 5.509, 23.149], [-0.288, 5.542, 23.161], [-10.799, 5.501, 23.066], [-5.585, 5.298, 22.85], [-14.149, 1.904, 22.868], [-9.072, 1.665, 23.16], [-3.729, 1.756, 23.183], [-0.416, 1.86, 22.896], [-10.78, 1.76, 23.186], [-5.453, 1.65, 23.188]]}}, {"contact_face": "(100)", "contact_strains_percent": [6.0, -0.1], "area_angstrom2": 87.0, "formula": "B144Ge56Sc13Si57", "electron_barrier_eV": 0.74, "hole_barrier_eV": 0.3, "interface_energy_J_per_m2": 1.74, "rough_electron_barriers_at_the_semiconductors_upper_and_lower_faces_from_the_field_in_its_middle_eV": [0.87, 0.61], "k_mesh": [4, 2, 1], "largest_force_eV_per_angstrom": 0.068, "relaxation_settled": true, "thickest_mixed_layer_angstrom": 0.2, "contact_atoms": 157, "contact_atoms_over_3.6_angstrom_from_the_semiconductors": 103, "structure_from_the_learned_potential": {"lattice_angstrom": [[-7.841, 0.0, 0.0], [-3.921, -11.089, 0.0], [-4.683, -4.098, 42.338]], "species": ["B", "B", "B", "B", "B", "B", "B", "B", "B", "B", "B", "B", "Sc", "Sc", "Sc", "B", "B", "B", "B", "B", "B", "B", "B", "B", "B", "B", "B", "B", "B", "B", "B", "B", "B", "B", "B", "B", "B", "B", "B", "Ge", "Si", "Sc", "Si", "Ge", "Ge", "Si", "Si", "Ge", "Si", "Ge", "Si", "Ge", "Si", "Si", "Ge", "Ge", "Ge", "Si", "Ge", "Si", "Ge", "Ge", "Si", "Si", "Si", "Si", "Ge", "Ge", "Si", "Si", "Ge", "Ge", "Si", "Si", "Si", "Si", "Ge", "Ge", "Ge", "Ge", "Si", "Si", "Si", "Si", "Ge", "Ge", "Ge", "Ge", "Si", "Si", "Si", "Si", "Ge", "Ge", "Ge", "Ge", "Si", "Si", "Si", "Si", "Ge", "Ge", "Ge", "Ge", "Si", "Si", "Si", "Si", "Ge", "Ge", "Ge", "Ge", "Si", "Si", "Si", "Si", "Ge", "Ge", "Ge", "Ge", "Si", "Si", "Si", "Si", "Ge", "Ge", "Ge", "Ge", "Ge", "Ge", "Si", "Si", "Ge", "Ge", "Si", "Si", "Si", "Si", "Ge", "Ge", "Ge", "Si", "Ge", "Si", "Ge", "Si", "Ge", "Ge", "Si", "Si", "Ge", "Si", "Si", "B", "B", "B", "B", "B", "B", "B", "B", "B", "B", "B", "B", "B", "B", "B", "B", "B", "B", "B", "B", "B", "B", "B", "B", "Sc", "Sc", "Sc", "B", "B", "B", "B", "B", "B", "B", "B", "B", "B", "B", "B", "B", "B", "B", "B", "B", "B", "B", "B", "B", "B", "B", "B", "Sc", "Sc", "Sc", "B", "B", "B", "B", "B", "B", "B", "B", "B", "B", "B", "B", "B", "B", "B", "B", "B", "B", "B", "B", "B", "B", "B", "B", "B", "B", "B", "B", "B", "B", "B", "B", "B", "B", "B", "B", "Sc", "Sc", "Sc", "B", "B", "B", "B", "B", "B", "B", "B", "B", "B", "B", "B", "B", "B", "B", "B", "B", "B", "B", "B", "B", "B", "B", "B"], "cartesian_positions_angstrom": [[-6.227, -5.717, -18.137], [-10.179, -9.349, -17.882], [-8.957, -3.158, -17.937], [-0.973, -0.886, -17.951], [-2.428, -1.962, -17.644], [-8.892, -8.118, -17.9], [-7.528, -9.306, -17.948], [-4.959, -6.987, -17.836], [-8.809, -10.603, -17.75], [-3.654, -5.73, -17.88], [-5.016, -4.431, -17.708], [-7.446, -2.073, -17.572], [-4.888, -9.36, -16.934], [-4.865, -1.938, -16.804], [-8.983, -5.773, -16.942], [-6.447, -6.794, -16.786], [-7.563, -8.062, -16.714], [-6.618, -4.822, -16.697], [-7.266, -10.389, -16.646], [-2.005, -0.517, -16.587], [-7.93, -3.541, -16.598], [-2.249, -3.394, -16.532], [-10.22, -10.479, -16.537], [-3.623, -6.909, -16.556], [-7.694, -0.615, -16.536], [-3.615, -4.611, -16.538], [-10.16, -8.145, -16.51], [-5.205, -4.363, -15.716], [-7.443, -2.164, -15.662], [-5.157, -7.19, -15.737], [-8.652, -10.745, -15.635], [-2.48, -1.878, -15.601], [-7.73, -9.255, -15.284], [-8.699, -7.826, -15.396], [-6.14, -5.832, -15.294], [-1.141, -2.934, -15.176], [-0.927, -1.118, -15.158], [-4.293, -5.771, -15.159], [-9.556, -9.338, -15.13], [-5.821, -2.815, -14.413], [-4.042, -1.164, -14.382], [-3.486, -7.961, -14.21], [-7.873, -6.218, -14.142], [-6.027, -9.174, -14.012], [-9.27, -4.232, -13.599], [-4.507, -11.028, -13.566], [-3.63, -5.186, -13.389], [-10.032, -10.23, -13.292], [-5.918, -2.688, -11.967], [-3.828, -1.48, -11.938], [-5.842, -8.191, -11.816], [-7.886, -7.006, -11.846], [-9.839, -8.424, -11.683], [-1.85, -2.872, -11.661], [-3.838, -6.813, -11.65], [-7.912, -1.331, -11.634], [-5.944, -4.139, -9.967], [-3.852, -0.012, -9.967], [-5.839, -9.665, -9.877], [-7.873, -5.582, -9.885], [-9.757, -9.744, -9.72], [-1.963, -4.192, -9.71], [-7.828, 0.03, -9.72], [-3.963, -5.49, -9.704], [-5.884, -2.77, -7.938], [-5.89, -8.332, -7.866], [-3.905, -1.375, -7.938], [-7.82, -6.915, -7.871], [-9.776, -8.307, -7.814], [-1.958, -2.77, -7.801], [-3.931, -6.947, -7.806], [-7.841, -1.386, -7.801], [-7.827, -5.536, -5.895], [-3.93, -5.539, -5.869], [-3.923, -0.024, -5.921], [0.005, 0.01, -5.862], [-9.788, -9.705, -5.869], [-5.888, -9.711, -5.892], [-5.874, -4.132, -5.923], [-1.959, -4.168, -5.863], [-5.881, -2.772, -3.921], [-1.96, -2.772, -3.921], [-5.881, -8.317, -3.921], [-9.802, -8.317, -3.921], [-7.841, -6.931, -3.921], [-3.921, -6.931, -3.921], [-3.921, -1.386, -3.921], [-7.841, -1.386, -3.921], [-3.921, 0.0, -1.96], [0.0, 0.0, -1.96], [-3.921, -5.545, -1.96], [-7.841, -5.545, -1.96], [-5.881, -4.158, -1.96], [-1.96, -4.158, -1.96], [-5.881, -9.703, -1.96], [-9.802, -9.703, -1.96], [-5.881, -8.317, 0.0], [-9.802, -8.317, 0.0], [-1.96, -2.772, 0.0], [-5.881, -2.772, 0.0], [-3.921, -1.386, 0.0], [-7.841, -1.386, 0.0], [-3.921, -6.931, 0.0], [-7.841, -6.931, 0.0], [-3.921, -5.545, 1.96], [-7.841, -5.545, 1.96], [0.0, 0.0, 1.96], [-3.921, 0.0, 1.96], [-5.881, -9.703, 1.96], [-9.802, -9.703, 1.96], [-1.96, -4.158, 1.96], [-5.881, -4.158, 1.96], [-1.96, -2.772, 3.921], [-5.881, -2.772, 3.921], [-9.802, -8.317, 3.921], [-5.881, -8.317, 3.921], [-3.921, -6.931, 3.921], [-7.841, -6.931, 3.921], [-7.841, -1.386, 3.921], [-3.921, -1.386, 3.921], [0.019, 0.009, 5.89], [-3.916, 0.002, 5.891], [-7.86, -5.55, 5.882], [-3.932, -5.557, 5.88], [-1.979, -4.139, 5.902], [-5.889, -4.148, 5.908], [-9.785, -9.692, 5.917], [-5.873, -9.726, 5.852], [-3.933, -7.035, 7.778], [-7.843, -7.003, 7.8], [-5.85, -2.654, 7.824], [-1.986, -2.676, 7.836], [-7.851, -1.338, 7.88], [-3.93, -1.236, 7.938], [-5.92, -8.426, 7.849], [-9.826, -8.393, 7.966], [-3.692, -5.51, 9.562], [-7.617, -5.447, 9.584], [-1.736, -4.164, 9.671], [-5.562, -4.025, 9.759], [-5.978, -9.754, 9.872], [-0.155, -0.138, 9.98], [-10.011, -9.732, 10.091], [-4.084, -0.051, 10.201], [-4.14, -2.268, 11.4], [-5.814, -8.091, 11.591], [-4.06, -6.411, 11.704], [-7.607, -6.505, 11.678], [-1.963, -3.247, 11.86], [-5.893, -4.928, 12.118], [-0.52, -1.343, 12.099], [-8.686, -10.661, 12.716], [-10.391, -9.084, 12.541], [-4.922, -2.34, 13.303], [-2.79, -6.087, 13.306], [-8.82, -6.144, 13.278], [-5.709, -9.052, 13.297], [-6.736, -2.178, 13.392], [-5.466, -10.9, 13.352], [-1.855, -4.638, 13.433], [-7.069, -10.042, 13.761], [-5.864, -3.722, 13.689], [-4.183, -9.765, 13.822], [-9.772, -7.521, 13.798], [-5.62, -0.931, 14.015], [-4.359, -3.537, 14.675], [-8.411, -4.729, 14.672], [-8.23, -7.274, 14.653], [-3.177, -4.864, 14.68], [-6.841, -8.485, 14.648], [-4.73, -8.334, 14.702], [-4.108, -1.536, 14.734], [-7.19, -3.437, 14.761], [-3.385, -7.059, 14.74], [-2.703, -0.296, 14.737], [-0.618, -0.147, 14.83], [-7.159, -1.324, 14.879], [-5.82, -6.048, 14.991], [-1.735, -2.512, 15.091], [-9.594, -9.705, 14.994], [-4.275, -9.749, 15.768], [-9.659, -7.309, 15.848], [-8.285, -6.036, 15.898], [-5.647, -1.141, 15.91], [-5.728, -3.69, 15.919], [-1.815, -4.851, 16.0], [-4.395, -2.503, 16.093], [-7.09, -9.884, 15.774], [-5.758, -8.686, 16.072], [-5.669, -10.933, 16.145], [-3.133, -6.018, 16.097], [-6.969, -2.434, 16.201], [-7.03, -6.105, 17.094], [-3.083, -2.418, 17.192], [-10.847, -9.756, 16.995], [-5.767, -7.414, 17.248], [-1.799, -3.648, 17.23], [-9.612, -11.048, 17.175], [-5.727, -4.893, 17.156], [-1.8, -1.109, 17.313], [-9.631, -8.485, 17.144], [-4.342, -6.128, 17.34], [-8.203, -2.38, 17.44], [-8.322, -9.796, 17.089], [-5.97, -9.794, 18.396], [-9.529, -6.054, 18.391], [-5.544, -2.456, 18.398], [-4.472, -4.732, 18.432], [-0.487, -0.942, 18.457], [-8.34, -8.481, 18.358], [-7.13, -7.26, 18.407], [-3.123, -3.605, 18.49], [-11.062, -10.779, 18.393], [-7.068, -4.942, 18.429], [-3.177, -1.205, 18.446], [-3.216, -8.771, 18.412], [-4.438, -7.544, 18.414], [-8.39, -3.802, 18.472], [-4.374, 0.032, 18.364], [-4.249, -6.141, 19.443], [-8.156, -2.373, 19.434], [-8.344, -9.783, 19.591], [-5.706, -4.984, 19.71], [-1.797, -1.142, 19.622], [-9.617, -8.516, 19.625], [-5.737, -7.331, 19.609], [-1.779, -3.539, 19.766], [-9.61, -11.085, 19.537], [-7.059, -6.127, 19.74], [-3.091, -2.371, 19.766], [-10.804, -9.791, 19.823], [-2.954, -6.071, 20.661], [-6.894, -2.445, 20.627], [-7.074, -9.777, 20.741], [-9.622, -7.369, 20.9], [-5.692, -3.745, 20.893], [-5.728, -10.938, 20.751], [-1.783, -4.753, 20.972], [-5.68, -1.179, 20.771], [-5.739, -8.615, 20.747], [-8.363, -6.071, 20.877], [-4.364, -2.448, 20.904], [-4.247, -9.764, 21.039], [-9.425, -9.853, 22.02], [-5.949, -6.124, 22.056], [-1.868, -2.357, 22.154], [-8.303, -4.79, 22.123], [-4.413, -1.089, 22.03], [-4.511, -8.316, 22.005], [-3.257, -7.078, 22.07], [-7.099, -3.549, 22.015], [-7.058, -11.012, 22.012], [-3.214, -5.071, 22.111], [-7.084, -1.289, 21.97], [-7.076, -8.552, 22.013], [-8.322, -7.36, 22.12], [-4.375, -3.795, 22.057], [-0.562, -0.121, 21.994], [-8.325, -6.061, 23.386], [-4.348, -2.439, 23.211], [-4.301, -9.764, 22.988], [-1.793, -4.813, 23.325], [-5.699, -1.184, 23.252], [-5.779, -8.504, 23.222], [-9.633, -7.362, 23.331], [-5.714, -3.73, 23.185], [-5.745, -10.996, 23.244], [-3.029, -6.12, 23.513], [-6.975, -2.404, 23.31], [-7.063, -9.774, 23.281]]}, "structure_relaxed_in_r2scan": {"lattice_angstrom": [[-7.841, 0.0, 0.0], [-3.921, -11.089, 0.0], [-4.637, -4.048, 42.321]], "species": ["B", "B", "B", "B", "B", "B", "B", "B", "B", "B", "B", "B", "Sc", "Sc", "Sc", "B", "B", "B", "B", "B", "B", "B", "B", "B", "B", "B", "B", "B", "B", "B", "B", "B", "B", "B", "B", "B", "B", "B", "B", "Ge", "Si", "Sc", "Si", "Ge", "Ge", "Si", "Si", "Ge", "Si", "Ge", "Si", "Ge", "Si", "Si", "Ge", "Ge", "Ge", "Si", "Ge", "Si", "Ge", "Ge", "Si", "Si", "Si", "Si", "Ge", "Ge", "Si", "Si", "Ge", "Ge", "Si", "Si", "Si", "Si", "Ge", "Ge", "Ge", "Ge", "Si", "Si", "Si", "Si", "Ge", "Ge", "Ge", "Ge", "Si", "Si", "Si", "Si", "Ge", "Ge", "Ge", "Ge", "Si", "Si", "Si", "Si", "Ge", "Ge", "Ge", "Ge", "Si", "Si", "Si", "Si", "Ge", "Ge", "Ge", "Ge", "Si", "Si", "Si", "Si", "Ge", "Ge", "Ge", "Ge", "Si", "Si", "Si", "Si", "Ge", "Ge", "Ge", "Ge", "Ge", "Ge", "Si", "Si", "Ge", "Ge", "Si", "Si", "Si", "Si", "Ge", "Ge", "Ge", "Si", "Ge", "Si", "Ge", "Si", "Ge", "Ge", "Si", "Si", "Ge", "Si", "Si", "B", "B", "B", "B", "B", "B", "B", "B", "B", "B", "B", "B", "B", "B", "B", "B", "B", "B", "B", "B", "B", "B", "B", "B", "Sc", "Sc", "Sc", "B", "B", "B", "B", "B", "B", "B", "B", "B", "B", "B", "B", "B", "B", "B", "B", "B", "B", "B", "B", "B", "B", "B", "B", "Sc", "Sc", "Sc", "B", "B", "B", "B", "B", "B", "B", "B", "B", "B", "B", "B", "B", "B", "B", "B", "B", "B", "B", "B", "B", "B", "B", "B", "B", "B", "B", "B", "B", "B", "B", "B", "B", "B", "B", "B", "Sc", "Sc", "Sc", "B", "B", "B", "B", "B", "B", "B", "B", "B", "B", "B", "B", "B", "B", "B", "B", "B", "B", "B", "B", "B", "B", "B", "B"], "cartesian_positions_angstrom": [[-6.298, -5.782, -18.068], [-10.207, -9.401, -17.878], [-8.959, -3.205, -17.958], [-0.975, -0.895, -17.96], [-2.416, -1.999, -17.679], [-8.894, -8.197, -17.914], [-7.511, -9.35, -17.93], [-4.974, -6.979, -17.876], [-8.809, -10.667, -17.667], [-3.616, -5.788, -17.794], [-5.04, -4.506, -17.658], [-7.474, -2.099, -17.583], [-4.937, -9.39, -16.956], [-4.868, -2.036, -16.768], [-8.996, -5.834, -16.927], [-6.425, -6.87, -16.724], [-7.592, -8.089, -16.698], [-6.64, -4.865, -16.657], [-7.258, -10.437, -16.654], [-2.01, -0.562, -16.606], [-7.938, -3.572, -16.605], [-2.267, -3.409, -16.54], [-10.246, -10.481, -16.503], [-3.688, -7.035, -16.516], [-7.705, -0.645, -16.529], [-3.638, -4.622, -16.512], [-10.187, -8.258, -16.495], [-5.219, -4.41, -15.662], [-7.457, -2.19, -15.663], [-5.194, -7.26, -15.547], [-8.626, -10.792, -15.651], [-2.488, -1.9, -15.605], [-7.701, -9.293, -15.296], [-8.704, -7.885, -15.366], [-6.181, -5.873, -15.243], [-1.156, -2.964, -15.185], [-0.944, -1.134, -15.163], [-4.308, -5.8, -15.098], [-9.541, -9.408, -15.099], [-5.864, -2.843, -14.376], [-4.057, -1.21, -14.368], [-3.278, -7.856, -14.187], [-7.891, -6.241, -14.082], [-5.984, -9.071, -14.062], [-9.272, -4.271, -13.614], [-4.511, -10.976, -13.617], [-3.642, -5.151, -13.344], [-10.058, -10.241, -13.256], [-5.955, -2.649, -11.942], [-3.826, -1.518, -11.925], [-5.837, -8.188, -11.8], [-7.904, -7.038, -11.795], [-9.864, -8.449, -11.649], [-1.833, -2.902, -11.667], [-3.849, -6.804, -11.63], [-7.964, -1.28, -11.648], [-5.966, -4.142, -9.964], [-3.843, -0.017, -9.953], [-5.834, -9.664, -9.869], [-7.89, -5.587, -9.854], [-9.766, -9.767, -9.698], [-1.965, -4.181, -9.697], [-7.838, 0.019, -9.697], [-3.963, -5.475, -9.695], [-5.894, -2.779, -7.934], [-5.894, -8.33, -7.86], [-3.912, -1.388, -7.933], [-7.827, -6.926, -7.856], [-9.782, -8.312, -7.805], [-1.959, -2.772, -7.789], [-3.937, -6.947, -7.812], [-7.846, -1.395, -7.788], [-7.831, -5.539, -5.892], [-3.928, -5.55, -5.87], [-3.927, -0.023, -5.92], [0.003, 0.008, -5.86], [-9.793, -9.706, -5.863], [-5.892, -9.714, -5.89], [-5.873, -4.14, -5.919], [-1.964, -4.172, -5.857], [-5.881, -2.772, -3.921], [-1.96, -2.772, -3.921], [-5.881, -8.317, -3.921], [-9.802, -8.317, -3.921], [-7.841, -6.931, -3.921], [-3.921, -6.931, -3.921], [-3.921, -1.386, -3.921], [-7.841, -1.386, -3.921], [-3.921, 0.0, -1.96], [0.0, 0.0, -1.96], [-3.921, -5.545, -1.96], [-7.841, -5.545, -1.96], [-5.881, -4.158, -1.96], [-1.96, -4.158, -1.96], [-5.881, -9.703, -1.96], [-9.802, -9.703, -1.96], [-5.881, -8.317, 0.0], [-9.802, -8.317, 0.0], [-1.96, -2.772, 0.0], [-5.881, -2.772, 0.0], [-3.921, -1.386, 0.0], [-7.841, -1.386, 0.0], [-3.921, -6.931, 0.0], [-7.841, -6.931, 0.0], [-3.921, -5.545, 1.96], [-7.841, -5.545, 1.96], [0.0, 0.0, 1.96], [-3.921, 0.0, 1.96], [-5.881, -9.703, 1.96], [-9.802, -9.703, 1.96], [-1.96, -4.158, 1.96], [-5.881, -4.158, 1.96], [-1.96, -2.772, 3.921], [-5.881, -2.772, 3.921], [-9.802, -8.317, 3.921], [-5.881, -8.317, 3.921], [-3.921, -6.931, 3.921], [-7.841, -6.931, 3.921], [-7.841, -1.386, 3.921], [-3.921, -1.386, 3.921], [0.01, 0.004, 5.888], [-3.914, 0.018, 5.866], [-7.86, -5.554, 5.881], [-3.927, -5.555, 5.875], [-1.977, -4.136, 5.907], [-5.886, -4.15, 5.913], [-9.796, -9.71, 5.899], [-5.87, -9.721, 5.85], [-3.936, -7.027, 7.772], [-7.853, -7.027, 7.78], [-5.846, -2.648, 7.817], [-1.981, -2.673, 7.838], [-7.844, -1.34, 7.878], [-3.928, -1.232, 7.898], [-5.91, -8.423, 7.841], [-9.838, -8.395, 7.93], [-3.753, -5.507, 9.558], [-7.674, -5.488, 9.558], [-1.785, -4.182, 9.659], [-5.67, -4.075, 9.717], [-5.956, -9.74, 9.878], [-0.133, -0.129, 9.966], [-9.994, -9.726, 10.06], [-4.061, -0.052, 10.1], [-4.071, -2.173, 11.419], [-5.774, -8.09, 11.61], [-4.053, -6.399, 11.706], [-7.543, -6.48, 11.682], [-1.934, -3.224, 11.843], [-5.852, -4.868, 12.085], [-0.475, -1.328, 12.1], [-8.64, -10.676, 12.707], [-10.348, -9.08, 12.533], [-4.903, -2.293, 13.306], [-2.755, -6.096, 13.276], [-8.773, -6.144, 13.268], [-5.667, -9.062, 13.31], [-6.697, -2.145, 13.4], [-5.423, -10.897, 13.378], [-1.82, -4.636, 13.406], [-7.032, -10.043, 13.791], [-5.836, -3.7, 13.686], [-4.143, -9.763, 13.854], [-9.722, -7.523, 13.811], [-5.59, -0.914, 14.045], [-4.346, -3.542, 14.691], [-8.407, -4.698, 14.65], [-8.172, -7.268, 14.654], [-3.145, -4.882, 14.651], [-6.77, -8.482, 14.667], [-4.708, -8.344, 14.714], [-4.098, -1.518, 14.778], [-7.158, -3.374, 14.785], [-3.352, -7.046, 14.709], [-2.658, -0.267, 14.788], [-0.597, -0.142, 14.862], [-7.14, -1.347, 14.91], [-5.698, -6.051, 15.054], [-1.738, -2.491, 15.107], [-9.544, -9.732, 14.983], [-4.242, -9.747, 15.802], [-9.637, -7.283, 15.802], [-8.225, -6.028, 15.864], [-5.614, -1.119, 15.892], [-5.685, -3.668, 15.976], [-1.792, -4.89, 15.999], [-4.316, -2.501, 16.099], [-7.045, -9.854, 15.809], [-5.707, -8.682, 16.128], [-5.631, -10.911, 16.192], [-3.15, -6.012, 16.048], [-6.932, -2.43, 16.235], [-6.97, -6.083, 17.07], [-3.029, -2.434, 17.222], [-10.83, -9.739, 17.031], [-5.717, -7.407, 17.302], [-1.765, -3.675, 17.218], [-9.569, -11.023, 17.138], [-5.687, -4.862, 17.202], [-1.756, -1.075, 17.366], [-9.602, -8.453, 17.096], [-4.377, -6.092, 17.221], [-8.148, -2.445, 17.469], [-8.275, -9.749, 17.141], [-5.619, -9.858, 18.506], [-9.748, -6.032, 18.438], [-5.478, -2.379, 18.462], [-4.387, -4.785, 18.441], [-0.391, -1.007, 18.462], [-8.351, -8.363, 18.346], [-7.146, -7.121, 18.444], [-3.063, -3.668, 18.477], [-10.925, -10.898, 18.38], [-7.111, -5.07, 18.466], [-3.139, -1.177, 18.451], [-3.088, -8.606, 18.381], [-4.332, -7.395, 18.426], [-8.36, -3.862, 18.483], [-4.379, 0.01, 18.357], [-4.316, -6.109, 19.637], [-8.129, -2.428, 19.439], [-8.215, -9.727, 19.48], [-5.656, -4.89, 19.686], [-1.741, -1.148, 19.599], [-9.587, -8.527, 19.655], [-5.676, -7.351, 19.602], [-1.751, -3.612, 19.745], [-9.563, -10.975, 19.613], [-6.951, -6.113, 19.848], [-3.035, -2.388, 19.731], [-10.854, -9.763, 19.739], [-3.036, -6.079, 20.779], [-6.877, -2.421, 20.62], [-6.968, -9.768, 20.647], [-9.589, -7.291, 20.843], [-5.635, -3.673, 20.859], [-5.686, -11.004, 20.76], [-1.752, -4.863, 20.893], [-5.643, -1.14, 20.767], [-5.678, -8.558, 20.795], [-8.207, -6.093, 21.031], [-4.308, -2.394, 20.864], [-4.291, -9.791, 20.908], [-9.576, -9.801, 22.052], [-5.569, -6.074, 21.961], [-1.874, -2.392, 22.129], [-8.33, -4.714, 22.137], [-4.38, -1.043, 22.019], [-4.394, -8.42, 22.019], [-3.11, -7.233, 22.118], [-7.078, -3.492, 22.004], [-7.064, -10.909, 21.988], [-3.098, -4.938, 22.149], [-7.06, -1.292, 21.955], [-7.112, -8.677, 22.005], [-8.356, -7.468, 22.144], [-4.312, -3.708, 22.047], [-0.506, -0.102, 21.982], [-8.276, -6.071, 23.33], [-4.324, -2.39, 23.242], [-4.343, -9.802, 23.1], [-1.753, -4.814, 23.399], [-5.66, -1.137, 23.234], [-5.728, -8.494, 23.177], [-9.611, -7.371, 23.398], [-5.656, -3.695, 23.17], [-5.699, -11.03, 23.226], [-3.016, -6.11, 23.495], [-6.922, -2.368, 23.31], [-6.986, -9.792, 23.341]]}}], "notes_on_the_results": {"notes": ["the search could add or remove atoms at the chemical potentials given, as if from a reservoir, and the interface energy includes what that gained; had the two crystals been their only source, with pure elements left over, the same cells would give 1.81 J/m², or less if those elements reacted in turn"]}, "run_times": ["structure search with the learned potential PET-MAD, 3 runs (117 to 270 atoms): 418 to 1,585 s each on 16 vCPUs (AMD EPYC, Intel Xeon).", "r²SCAN relaxation in our DFT code, 2 runs (260 to 270 atoms): 795 to 1,110 s each on 16 vCPUs (AMD EPYC, Intel Xeon).", "r²SCAN single point in our DFT code (260 atoms): 1,332 s on 16 vCPUs (AMD EPYC).", "r²SCAN single point in our DFT code (270 atoms): 204 s on 16 vCPUs (AMD EPYC)."]}